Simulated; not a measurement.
{"formula": "Ag3Sb", "space_group": "Pmm2", "property": "relaxed structure and formation energy", "method": {"name": "r²SCAN", "program": "dft", "known_error": "On compounds other than oxides and halides in our tests, it missed measured formation enthalpies by 0.06 eV per atom and volumes by 1.6% on average. Its competing phases and elements may have used one too. Put on one zero, their energies agreed within 0.13 meV per atom in nine of ten, but about one magnetic run in fifty ended in another state."}, "notes": ["A learned potential took the relaxation's first steps, and DFT finished it. No distortion of lower symmetry was looked for, except any that an order of spins or orbitals brings, so the crystal may be unstable against one.", "The values with spin–orbit coupling rest on a further run, with no atom moved. All the others leave it out.", "The hull is built from a list of measured and predicted phases of these elements, in the same method. Most of those were relaxed by a learned potential and then loosely by DFT, which in a few left the potential's cell as it was.", "In our tests the cohesive energies of 22 transition metals missed by 0.4 eV per atom on average, and a compound carries its elements' errors in proportion.", "The states at the Fermi level are averaged over about 0.1 eV.", "A label such as Ag1 counts that element's sites, in the structure's order.", "The formation energy is relative to fcc Ag and rhombohedral Sb.", "A real form can lie above another if it is made at high pressure or temperature. DFT can also misrank two forms, as r²SCAN puts rutile above anatase, and hcp Co above bcc."], "values": {"formation_energy_eV_per_atom": 0.115, "energy_above_hull_meV_per_atom": 115, "cohesive_energy_eV_per_atom": 2.67, "band_gap_eV": 0.0, "states_at_fermi_level_per_eV_per_atom": 0.28, "unenhanced_sommerfeld_coefficient_mJ_per_K2_per_mol_of_atoms": 0.65, "density_g_per_cm3": 9.38, "volume_Å3_per_atom": 19.71, "magnetic_order": "none", "formation_energy_with_spin_orbit_eV_per_atom": 0.117, "band_gap_with_spin_orbit_eV": 0.0, "states_at_fermi_level_with_spin_orbit_per_eV_per_atom": 0.28, "dimensions_of_bonding": 3, "is_polar": true, "nearest_neighbours_Å": {"Ag–Ag": 2.89, "Ag–Sb": 2.95}, "neighbours": {"Ag1": "8 Ag at 2.89 to 3.26 Å and 4 Sb at 3.00 Å [anticuboctahedron]", "Ag2": "8 Ag (2 at 2.89, 4 at 2.95 and 2 at 3.26 Å) and 4 Sb (2 at 3.02 and 2 at 3.09 Å) [anticuboctahedron]", "Ag3": "10 Ag at 2.93 to 3.26 Å and 2 Sb at 2.95 Å [anticuboctahedron]", "Sb": "10 Ag at 2.95 to 3.09 Å and 2 Sb at 3.26 Å [anticuboctahedron]"}, "lowest_mixture_of_other_formulas": [{"formula": "Ag", "share_of_atoms": 0.75}, {"formula": "Sb", "share_of_atoms": 0.25}], "energy_above_that_mixture_meV_per_atom": 115}, "measured": ["Measured on Ag3Sb (phase not stated): band gap 0 eV (metallic, no gap).", "Measured: density 9.74 g/cm³ (dyscrasite).", "Measured: formation enthalpy 1.13 kJ/mol (powder, EMF of galvanic cells against temperature).", "Measured: formation enthalpy -0.5199 kJ/mol, or -0.001347 eV/atom (powder, EMF).", "Measured: volume 18.69 Å³/atom (diffraction).", "Measured: volume 18.93 Å³/atom (diffraction)."], "structure": {"cell": {"a": 3.261, "b": 4.681, "c": 5.165}, "sites": [["Ag", "1a", 0, 0, 0], ["Ag", "1b", 0, 0.5, 0.329], ["Ag", "1c", 0.5, 0, 0.4712], ["Sb", "1d", 0.5, 0.5, 0.82]], "relaxed_in": "r²SCAN", "before_relaxation": {"source": "a calculated one from the Materials Project", "space_group": "Pmm2", "cell": {"a": 3.259, "b": 4.814, "c": 5.168}, "sites": [["Ag", "1a", 0, 0, 0], ["Ag", "1b", 0, 0.5, 0.3336], ["Ag", "1c", 0.5, 0, 0.4818], ["Sb", "1d", 0.5, 0.5, 0.8282]]}}, "notes_on_the_results": {"notes": ["Another structure of this formula, a measured one (COD 1510041) in space group Pmmn, lies 70 meV per atom below the crystal. That structure has a formation energy of 0.044 eV per atom and 19.5 Å³ per atom, and is listed with 8 atoms in its primitive cell. On its own mesh of k-points, that structure's gap is zero in r²SCAN.", "The relaxed crystal is itself among the listed phases, one from the Materials Project, and the Materials Project or the COD lists a sample in its space group.", "No lower state came from starting with parallel spins."]}, "run_times": {"relaxation_and_ground_state": ["r²SCAN single point, 4 runs (4 atoms): from 7 s (400 k-points, light settings) to 11 s (400 k-points, spin-polarised, light settings) on 4 vCPUs (AMD EPYC), summing to 35 s.", "r²SCAN relaxation (4 atoms, 480 k-points, 8 steps): 22 s on 4 vCPUs (AMD EPYC).", "r²SCAN relaxation (4 atoms, 2,520 k-points, 9 steps): 21 s on 16 vCPUs (AMD EPYC).", "r²SCAN single point with band energies (4 atoms, 540 k-points, bands at 435 k-points): 17 s on 4 vCPUs (AMD EPYC).", "r²SCAN single point with density of states (4 atoms, 1,728 k-points): 29 s on 4 vCPUs (AMD EPYC).", "r²SCAN+SOC single point with density of states (4 atoms, 1,728 k-points): 28 s on 16 vCPUs (AMD EPYC).", "Together these used 20 vCPU-minutes."]}}